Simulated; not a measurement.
{"formula": "NbCrGaC", "space_group": "P-3m1", "property": "Bader charges", "method": {"name": "r²SCAN, with Bader's analysis of the density", "program": "our DFT code", "known_error": "In our tests on over 100 crystals, our DFT code's and VASP's mean charges of an element differed by 0.01 e in the median, and by about 0.3 e at most, in perchlorates, where our DFT code's match a calculation with all the electrons."}, "notes": ["Sites are numbered by element in the order of the structure's list, and are given only where an element's atoms differ by 0.05 e or more.", "A Bader charge is not an oxidation state: in a salt it's usually smaller, and in an alloy it also counts how the atoms share the space.", "Our own script averages the atoms' charges, and gives any maximum of the density on a bond between two like atoms of a non-metal or metalloid to those atoms.", "Electrons between the atoms, as in an electride, count as an atom's unless the density has a maximum there.", "The remaining notes are on the crystal's structure and ground state.", "r²SCAN puts the magnetic metals Cr, Fe and Co too low in energy beside many of their compounds, so one that has been made can seem unstable, most of all where that element is among its competing phases.", "r²SCAN can give a metal moments that are too large, or that the real one lacks, and can choose the wrong order."], "values": {"mean_charges_e": {"Nb": 1.24, "Cr": 1.07, "Ga": -0.58, "C": -1.73}, "charges_of_unlike_sites_e": {"C1": -1.84, "C2": -1.62}, "mean_basin_volumes_Å3": {"Nb": 13.6, "Cr": 10.0, "Ga": 19.1, "C": 10.8}}, "structure": {"cell": {"a": 3.075, "c": 13.09}, "sites": [["Nb", "2d", "1/3", "2/3", 0.0954], ["Cr", "2d", "1/3", "2/3", 0.4244], ["Ga", "2d", "1/3", "2/3", 0.7351], ["C", "1a", 0, 0, 0], ["C", "1b", 0, 0, 0.5]], "relaxed_in": "r²SCAN", "starting_structure": "a calculated one from the Open Quantum Materials Database"}, "ground_state": {"method": "r²SCAN", "program": "our DFT code", "energy_above_hull_meV_per_atom": 55, "magnetic_order": "antiferromagnetic"}, "run_times": {"this_property": ["Our DFT code, r²SCAN single point with Bader charges (8 atoms, 972 k-points, spin-polarised): 33 s on 16 vCPUs (AMD EPYC)."]}}